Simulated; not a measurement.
{"formula": "C12H12O4", "space_group": "P2_1", "property": "relaxed structure and formation energy", "method": {"name": "r²SCAN+rVV10", "program": "dft", "known_error": "On molecular and organic crystals with hydrogen in our tests, none with a Hubbard U, it put 14 formation energies 0.1 eV per atom below their measured enthalpies, and made volumes 5% too small, on average. Its competing phases and elements may have used any of our builds. Put on one zero, their energies agreed within 0.13 meV per atom in nine of ten, but about one magnetic run in fifty ended in another state."}, "notes": ["The hull is built from a list of measured and predicted phases of these elements, in the same method. Most of those were relaxed by a learned potential and then loosely by DFT, which in a few left the potential's cell as it was.", "The formation energy leaves out zero-point energy, which matters with so much hydrogen.", "The cohesive energy is relative to free atoms, and not to free molecules.", "An organic compound can lie far above the hull and still keep, since its bonds change only over high barriers.", "The groups are judged by their atoms' distances, and leave out bonds to metals.", "A label such as C1 counts that element's sites, in the structure's order.", "The formation energy is relative to graphite, H₂ molecules and O₂ molecules.", "Our list of phases has no other structure of this formula, so none was compared.", "In a crystal of molecules, the gap in r²SCAN+rVV10 was typically 35 to 45% narrower than by G₀W₀ in our tests."], "structure": {"cell": {"a": 6.878, "b": 6.425, "c": 10.669, "beta": 99.62}, "sites": [["C", "2a", 0.0084, 0, 0.195], ["C", "2a", 0.0231, 0.4916, 0.6738], ["C", "2a", 0.0764, 0.004, 0.9268], ["C", "2a", 0.1149, 0.0192, 0.8031], ["C", "2a", 0.1516, 0.9913, 0.4316], ["C", "2a", 0.1876, 0.0367, 0.162], ["C", "2a", 0.2231, 0.0541, 0.0309], ["C", "2a", 0.3028, 0.0777, 0.7821], ["C", "2a", 0.3425, 0.9458, 0.3846], ["C", "2a", 0.3599, 0.075, 0.2676], ["C", "2a", 0.4077, 0.1224, 0.0073], ["C", "2a", 0.4461, 0.1305, 0.8838], ["H", "2a", 0.0685, 0.4532, 0.0586], ["H", "2a", 0.1242, 0.4842, 0.8754], ["H", "2a", 0.1237, 0.8823, 0.505], ["H", "2a", 0.1434, 0.4185, 0.2817], ["H", "2a", 0.1593, 0.1467, 0.4751], ["H", "2a", 0.332, 0.0837, 0.6856], ["H", "2a", 0.3478, 0.7809, 0.3581], ["H", "2a", 0.3746, 0.4818, 0.5498], ["H", "2a", 0.4088, 0.6768, 0.1327], ["H", "2a", 0.4404, 0.3257, 0.3764], ["H", "2a", 0.4986, 0.0324, 0.2378], ["H", "2a", 0.5216, 0.17, 0.0844], ["O", "2a", 0.0213, 0.4834, 0.3011], ["O", "2a", 0.1922, 0.4877, 0.6493], ["O", "2a", 0.3606, 0.294, 0.2933], ["O", "2a", 0.5021, 0.9922, 0.4845]], "relaxed_in": "r²SCAN+rVV10", "before_relaxation": {"source": "a measured one from the Crystallography Open Database", "space_group": "P2_1", "cell": {"a": 6.929, "b": 6.725, "c": 10.778, "beta": 99.27}, "sites": [["C", "2a", 0.0066, 0, 0.197], ["C", "2a", 0.0265, 0.4904, 0.6709], ["C", "2a", 0.0773, 0.0023, 0.9329], ["C", "2a", 0.1169, 0.017, 0.8108], ["C", "2a", 0.1446, 0.9935, 0.4318], ["C", "2a", 0.1838, 0.035, 0.166], ["C", "2a", 0.2209, 0.0526, 0.0343], ["C", "2a", 0.2999, 0.0762, 0.7891], ["C", "2a", 0.3352, 0.9482, 0.386], ["C", "2a", 0.3542, 0.07, 0.2702], ["C", "2a", 0.4028, 0.1195, 0.0114], ["C", "2a", 0.4402, 0.1285, 0.8878], ["H", "2a", 0.047, 0.458, 0.053], ["H", "2a", 0.101, 0.481, 0.868], ["H", "2a", 0.125, 0.898, 0.493], ["H", "2a", 0.137, 0.434, 0.268], ["H", "2a", 0.154, 0.122, 0.469], ["H", "2a", 0.328, 0.079, 0.706], ["H", "2a", 0.337, 0.811, 0.365], ["H", "2a", 0.391, 0.488, 0.548], ["H", "2a", 0.436, 0.672, 0.128], ["H", "2a", 0.448, 0.304, 0.368], ["H", "2a", 0.471, 0.032, 0.241], ["H", "2a", 0.5, 0.159, 0.079], ["O", "2a", 0.0192, 0.4803, 0.2925], ["O", "2a", 0.1945, 0.4826, 0.6488], ["O", "2a", 0.3571, 0.2794, 0.2944], ["O", "2a", 0.4905, 0.9919, 0.4859]]}}, "values": {"formation_energy_eV_per_atom": -0.3, "energy_above_hull_meV_per_atom": 203, "cohesive_energy_eV_per_atom": 5.01, "band_gap_eV": 2.08, "gap_is_direct": true, "least_direct_gap_eV": 2.08, "density_g_per_cm3": 1.57, "volume_Å3_per_atom": 8.3, "magnetic_order": "none", "covalent_groups_of_non_metals_per_formula_unit": {"C12H12O4": 1}, "dimensions_of_bonding": 0, "is_polar": true, "nearest_neighbours_Å": {"H–O": 0.98, "C–H": 1.08, "C–O": 1.23, "C–C": 1.36}, "neighbours": {"C1, C3, C8, C11 and C12": "1 H at 1.08 to 1.09 Å and 2 C at 1.36 to 1.45 Å (C–C–C 120 to 123°)", "C2 and C4": "1 O at 1.23 to 1.35 Å and 2 C at 1.39 to 1.50 Å", "C5": "2 H at 1.09 and 1.10 Å (106° apart) and 2 C at 1.50 and 1.51 Å (C–C–C 112°)", "C6 and C7": "3 C at 1.36 to 1.51 Å", "C9 and C10": "1 H at 1.09 to 1.10 Å, 1 O at 1.43 Å and 2 C at 1.51 to 1.52 Å", "H1, H2, H3, H5, H6, H7, H9, H11 and H12": "1 C at 1.08 to 1.10 Å", "H4": "1 O at 0.99 Å, facing 1 O at 1.68 Å (O–H···O 164°)", "H8 and H10": "1 O at 0.98 Å, facing 1 O at 1.77 to 1.82 Å (O–H···O 151 to 165°)", "O1, O3 and O4": "1 H at 0.98 to 0.99 Å and 1 C at 1.35 to 1.43 Å", "O2": "1 C at 1.23 Å"}, "lowest_mixture_of_other_formulas": [{"formula": "H2O", "space_group": "R-3", "share_of_atoms": 0.429, "formation_energy_eV_per_atom": -1.067, "structure_is_from": "the Materials Project"}, {"formula": "C", "share_of_atoms": 0.393}, {"formula": "CH4", "space_group": "I-43m", "share_of_atoms": 0.179, "formation_energy_eV_per_atom": -0.258, "structure_is_from": "the Materials Project"}], "energy_above_that_mixture_meV_per_atom": 203}, "measured": ["Measured at 235 K: a = 6.929 Å, b = 6.725 Å, c = 10.778 Å and β = 99.27° (Sondossi et al., Acta Crystallographica C, 1995; COD 2003250). The relaxed volume is 6.2% smaller. In the measured cell, the relaxed fractional coordinates put every atom but H within 0.10 Å of its measured place, and every H within 0.25 Å. A measured place of H is often rough, above all where it was found with X-rays, which hardly see H and put it too near the atom that it is bonded to."], "notes_on_the_results": {"notes": ["DFT reaches this structure both by itself and after a learned potential has taken the relaxation's first steps. No distortion of lower symmetry was looked for, except any that an order of spins or orbitals brings, so the crystal may be unstable against one.", "Its volume ends 6% smaller than in the measured structure from which it began. The calculation leaves out thermal and zero-point expansion.", "The strongest bonds, judged by their lengths, form separate C₁₂H₁₂O₄ groups, and the shortest contact between those is H–O at 1.68 Å. Between atoms other than H it is O–O at 2.65 Å.", "No moments survive from a start with parallel spins.", "The band gap is direct, at Γ. The valence bands are as high at the zone-boundary point k = (0, 0, 0.5), to within 0.01 eV. Here k is in the reciprocal axes of the conventional cell."]}, "run_times": {"relaxation_and_ground_state": ["The learned potential PET-MAD, first guess at the structure, which DFT may not use (56 atoms): 29 s on 4 vCPUs (AMD EPYC).", "r²SCAN+rVV10 single point, 2 runs (56 atoms, 24 k-points, spin-polarised): 22 to 27 s each on 16 vCPUs (Intel Xeon).", "r²SCAN+rVV10 relaxation, 5 runs (56 atoms): from 7 s (24 k-points, 2 steps) to 37 s (24 k-points, 13 steps) on 16 vCPUs, summing to 83 s.", "r²SCAN+rVV10 single point with band energies, 2 runs (56 atoms, 24 k-points): 8 s (bands at 20 k-points) and 16 s (bands at 76 k-points) on 16 vCPUs (AMD EPYC).", "Together these used 44 vCPU-minutes."]}}